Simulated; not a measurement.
{"formula": "Cs2AuF4", "space_group": "P4/mmm", "property": "magnetic ground state among collinear orders", "method": {"name": "r²SCAN", "program": "dft", "known_error": "On insulators without a U in our tests, it told rightly whether a magnet has a net moment or is an antiferromagnet in 124 of 135, missed measured ordered moments by 0.4 μB on average, and gave an order to 9 of 22 that really have none. Its competing phases and elements may have used any of our builds. Put on one zero, their energies agreed within 0.13 meV per atom in nine of ten, but about one magnetic run in fifty ended in another state."}, "notes": ["The moments are spins alone, and a site's is that within a sphere whose radius is about 0.4 of its atom's shortest bond.", "The values with spin–orbit coupling rest on a further run, with no atom moved and the spins started along c. All the others leave it out."], "caution": "Some of these results are doubtful; see the notes after them.", "values": {"magnetic_order": "antiferromagnetic", "kind_of_order_is_decided_in_this_method": true, "net_moment_μB_per_formula_unit": 0.0, "site_moments_μB": {"Au": [0.55, -0.55], "F": [0.1, -0.1]}, "with_spin_orbit": {"sizes_of_spin_moments_μB": {"Au": 0.54}}, "without_it_on_the_same_k_points": {"sizes_of_spin_moments_μB": {"Au": 0.55}}, "list_of_orders": [{"order": "the ground state's order (spins opposed in all of the Au–Au pairs at 3.90 Å and all at 6.75 Å)", "energy_meV_per_magnetic_atom": -1.4}, {"order": "spins opposed in all of the Au–Au pairs at 3.90 Å and half at 6.75 Å", "energy_meV_per_magnetic_atom": -1.0}, {"order": "spins opposed in none of the Au–Au pairs at 3.90 Å and all at 6.75 Å", "energy_meV_per_magnetic_atom": -0.9}, {"order": "spins opposed in all of the Au–Au pairs at 3.90 Å and none at 6.75 Å", "energy_meV_per_magnetic_atom": -0.5}, {"order": "parallel spins", "energy_meV_per_magnetic_atom": 0}]}, "structure": {"cell": {"a": 6.752, "c": 3.904}, "sites": [["Cs", "2e", 0, 0.5, 0.5], ["Au", "1a", 0, 0, 0], ["F", "4j", 0.2191, 0.2191, 0]], "relaxed_in": "r²SCAN", "starting_structure": "a calculated one from the Alexandria database"}, "ground_state": {"method": "r²SCAN", "program": "dft", "energy_above_hull_meV_per_atom": 39}, "notes_on_the_results": {"notes": ["By their coarse meshes of k-points, the list's energies can be several meV off.", "Learned potentials relaxed some other structures of this formula and put them higher, and DFT didn't calculate them, so one may still be lower.", "Spins are opposed in all of the Au–Au pairs at 3.90 Å. The spins form alternating (111) layers, 3.0 Å apart.", "This is the lowest state found from seven collinear starts. The list's distances and energies, per Au, are from rougher runs with fewer k-points, on the structure relaxed from parallel spins. With the full k-points, and relaxed only where that promised a gain, this state lies 1.4 meV per Au below parallel spins. Relaxing this order promised next to no gain, so its structure is the one to which the parallel start relaxed. The list leaves out further states, from −0.5 up.", "Without a U, the gap in r²SCAN of a compound with moments on an open d shell can be several times too narrow."]}}